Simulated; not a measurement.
{"formula": "MgCdSe2", "space_group": "R3m", "property": "surface energy and band edges", "of": {"face": "(0 1 -1 5)", "terminations": ["Se, with Mg at 0.40 Å beneath it as cut", "Cd, with Se at 0.29 Å beneath it as cut"]}, "method": {"name": "r²SCAN+rVV10 on a slab", "program": "dft"}, "notes": ["The cut breaks 5.1 Mg–Se (2.56 to 2.58 Å) and 2.5 Cd–Se (2.63 Å) bonds per nm², for the two new faces together.", "The slab's two sides differ, so its energy and stress are their means, and any pair of numbers is in the order of the terminations.", "The slab is bare and stoichiometric. A learned potential (PET-OMat) chose its cut.", "The remaining notes are on the crystal's structure and ground state.", "The gap in r²SCAN+rVV10 is typically 20 to 30% too narrow, by our tests."], "caution": "Some of these results are doubtful; see the notes after them.", "values": {"mean_surface_energy_J_per_m2": null, "ionisation_energy_eV": null, "electron_affinity_eV": null}, "structure": {"cell": {"a": 4.256, "c": 20.802}, "sites": [["Mg", "3a", 0, 0, 0], ["Cd", "3a", 0, 0, 0.4979], ["Se", "3a", 0, 0, 0.3709], ["Se", "3a", 0, 0, 0.8768]], "relaxed_in": "r²SCAN+rVV10", "starting_structure": "a calculated one from the Alexandria database", "slab": {"atoms": 32, "thickness_A": 22.1, "surface_cell": {"a": 4.26, "b": 9.51, "gamma": 77.1}}}, "ground_state": {"method": "r²SCAN+rVV10", "program": "dft", "energy_above_hull_meV_per_atom": 15, "magnetic_order": "none"}, "notes_on_the_results": {"notes": ["As cut, the slab has an electric field inside, from a polar cut or from charge that passes between its sides, and it wasn't relaxed. Another termination of this face needn't have one. Such a field tilts a slab's levels, and makes its energy depend on its thickness. So its figures are unreliable, and none is given as a value."], "on_the_method": {"known_error": "None applies, since it gives no value."}}, "run_times": {"this_property": ["The learned potential PET-OMat, first guess at the structure, which DFT may not use (4 atoms): 8 s on 4 vCPUs (AMD EPYC).", "The learned potential PET-OMat, screening and relaxations of candidate slabs, 4 runs (at most 128 atoms): from 48 s (1 face) to 2.5 min (12 faces) on 16 vCPUs, summing to 5.0 min.", "r²SCAN+rVV10 relaxation in a fixed cell, 6 runs (cell with vacuum): from 40 s (28 atoms, 8 k-points, 4 steps) to 95 s (56 atoms, 4 k-points, 10 steps) on 16 vCPUs, summing to 5.9 min.", "r²SCAN+rVV10 single point, 13 runs (cell with vacuum): from 29 s (28 atoms, 9 k-points) to 3.9 min (32 atoms, 78 k-points) on 16 vCPUs (Intel Xeon), summing to 17 min.", "r²SCAN+rVV10 single point, 7 runs: from 14 s (4 atoms, 108 k-points) to 3.0 min (4 atoms, 1,872 k-points) on 4 vCPUs (Intel Xeon), summing to 6.1 min.", "r²SCAN+rVV10 single point with band energies, 3 runs (cell with vacuum): from 1.7 min (40 atoms, 9 k-points, bands at 20 k-points) to 6.8 min (56 atoms, 9 k-points, bands at 20 k-points) on 16 vCPUs (Intel Xeon), summing to 11 min.", "r²SCAN+rVV10 single point with band energies, 2 runs (4 atoms, bands at 1 k-point): 9 s (64 k-points) and 10 s (108 k-points) on 4 vCPUs (Intel Xeon).", "HSE06 single point, 4 runs: from 10 s (4 atoms, 108 k-points) to 1.8 min (40 atoms, 4 k-points, cell with vacuum) on 16 vCPUs (Intel Xeon), summing to 4.1 min.", "Together these used 12 vCPU-hours.", "These runs were for 5 cuts of its faces together."]}}